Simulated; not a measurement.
{"formula": "AgCuIn2S4", "space_group": "I-42m", "property": "point defect", "of": {"defect": "S vacancy"}, "method": {"name": "HSE06 supercell at one k-point, with the atoms held where r²SCAN left them after a search in PBEsol, and corrected for its size", "program": "VASP 6.6.1, with our DFT code for the band gap and the permittivities, and pydefect 0.10.1 for the correction", "known_error": "Seven anion vacancies' levels were 0.5 eV from measured ones on average."}, "notes": ["Charges from +2 to −2 were calculated, in a supercell of 48 atoms whose images lie 10.6 Å apart. There, at one mean-value k-point, away from Γ, VASP relaxed 13 defect structures with PBEsol, and then, with r²SCAN, the best at each charge that the defect held. A relaxation stops, often at its first step in the second functional, once it is predicted to gain under 4 meV more in the first or 8 meV in the second, and that gain is counted. One that runs out of steps may have up to 50 meV left. The size correction (after Kumagai and Oba) uses a static permittivity of 9.9 to 11.2 by axis, from our DFT code's perturbation theory with r²SCAN. That functional gives this crystal a direct gap of only 0.31 eV, so the permittivity is a rough one, from a coarse k-mesh that avoids the points of high symmetry.", "The remaining notes are on the crystal's structure and ground state.", "r²SCAN puts Cu's and Ag's filled d levels too high, so such a compound's gap is typically 0.6 to 1.1 eV too narrow, and can close."], "caution": "Some of these results are doubtful; see the notes after them.", "structure": {"cell": {"a": 5.681, "c": 11.296}, "sites": [["Ag", "2a", 0, 0, 0], ["Cu", "2b", 0, 0, 0.5], ["In", "4d", 0, 0.5, 0.25], ["S", "8i", 0.2316, 0.2316, 0.3803]], "relaxed_in": "r²SCAN", "starting_structure": "a calculated one from the Alexandria database"}, "values": {"host_band_gap_eV": 1.08, "stable_charges": null, "transition_levels": [{"charges": "+2/0", "above_valence_band_eV": null, "below_conduction_band_eV": null}]}, "ground_state": {"method": "r²SCAN", "program": "our DFT code", "energy_above_hull_meV_per_atom": 6, "magnetic_order": "none"}, "notes_on_the_results": {"notes": ["VASP then ran HSE06 on four of the defect's structures and on the perfect cell, with the atoms held. Those are the states that were stable in r²SCAN or might become so, and the hybrid hasn't tested any other charge. The valence-band top is the perfect cell's highest level, moved by r²SCAN's step from its k-point to the true top, and the gap of 1.1 eV is HSE06's by our DFT code.", "As the Fermi level rises through the gap, the defect's charge seems to go from +2 to 0. (+2/0) isn't settled: at a charge of +1, not every starting structure settled in the search for a distortion that traps its electron. Whatever that state's energy, the charges +2 and 0 cross 0.21 eV above the valence-band top and 0.87 eV below the conduction-band bottom. The charge of 0 may not be stable at all, since the state at a charge of +1 may lie lower. No negative state was found to be stable in the gap (though the crossing (0/−1) lies only 0.37 eV inside the conduction band).", "Counting from the valence-band top, the study from r²SCAN's energies, in the same gap, has (+2/0) unsettled at 0.11 eV.", "At a charge of +2, its nearest Cu (at first 2.30 Å away) moves about 0.65 Å outwards, its 2 nearest In (at first 2.49 Å away) move about 0.8 Å outwards, and its nearest Ag (at first 2.55 Å away) moves about 0.55 Å outwards. At a charge of 0, its nearest Cu (at first 2.30 Å away) moves about 0.55 Å outwards, its 2 nearest In (at first 2.49 Å away) move about 0.4 Å inwards, and its nearest Ag (at first 2.55 Å away) moves about 0.85 Å inwards.", "Not every starting structure settled in the search for a distortion that traps an electron at a charge of +2, so a lower state at a charge of +1 may have been missed.", "These further numbers aren't settled. By HSE06's own states, at +2, +1, 0 and −1, (+2/+1) lies 0.29 eV inside the conduction band. The energy of so spread an electron depends on the cell. At its one k-point, the perfect crystal's lowest empty level lies 1.00 eV above the conduction-band bottom, and the electron gains up to 0.12 eV by exchange with itself."]}, "run_times": {"this_property": ["Our DFT code, r²SCAN single point (8 atoms, 75 k-points): 7 s on 4 vCPUs (AMD EPYC).", "Our DFT code, HSE06 single point (8 atoms, 75 k-points): 29 s on 16 vCPUs (AMD EPYC).", "Our DFT code, r²SCAN single point with band energies (8 atoms, 5×5×5 k-mesh, bands at 4 k-points): 8 s on 4 vCPUs (AMD EPYC).", "Our DFT code, r²SCAN DFPT permittivity and Born charges with their ground state (8 atoms, 75 k-points): 9.4 min on 4 vCPUs (AMD EPYC).", "Our DFT code, r²SCAN DFPT Γ-point phonons with their ground state (8 atoms, 75 k-points): 7.6 min on 16 vCPUs (AMD EPYC).", "pydefect, finite-size charge corrections, 24 runs: 2 to 4 s each on 4 vCPUs, summing to 57 s.", "Its runs, timed or not, include those on the perfect crystal, and the semilocal search for the defect's structures."]}}